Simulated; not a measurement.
{"formula": "Cs2NiBrCl6", "space_group": "I4/mmm", "property": "relaxed structure and formation energy", "method": {"name": "r²SCAN+U+rVV10 (U = 2.4 eV on Ni)", "program": "dft", "known_error": "On oxides and halides with a U in our tests, it missed measured formation enthalpies by 0.03 eV per atom and volumes by 2% on average. Its competing phases and elements may have used any of our builds. Put on one zero, their energies agreed within 0.13 meV per atom in nine of ten, but about one magnetic run in fifty ended in another state."}, "notes": ["The hull is built from a list of measured and predicted phases of these elements, in the same method. Most of those were relaxed by a learned potential and then loosely by DFT, which in a few left the potential's cell as it was.", "The energies of the metals with a U, and of O₂, F₂ and Cl₂, each have a shift that is fitted to measured formation enthalpies.", "A label such as Cl1 counts that element's sites, in the structure's order.", "The formation energy is relative to bcc Cs, Ni's fitted energy, solid Br₂ and Cl₂'s fitted energy.", "Our list of phases has no other structure of this formula, so none was compared.", "Its gap is called direct or indirect in the zone of the magnetic cell, which is twice as large as the crystal's primitive cell and folds its bands.", "In our tests on five chlorides and bromides, the gap in r²SCAN with a U was up to 1.5 eV too narrow.", "r²SCAN+U+rVV10 can choose the wrong magnetic order, or give one to a crystal that really has none."], "structure": {"cell": {"a": 7.615, "c": 10.08}, "sites": [["Cs", "4d", 0, 0.5, 0.25], ["Ni", "2a", 0, 0, 0], ["Br", "2b", 0, 0, 0.5], ["Cl", "4e", 0, 0, 0.2641], ["Cl", "8h", 0.2066, 0.2066, 0]], "relaxed_in": "r²SCAN+U+rVV10 (U = 2.4 eV on Ni)", "before_relaxation": {"source": "a calculated one from the Alexandria database", "space_group": "Pmmn", "origin_choice": 2, "cell": {"a": 7.821, "b": 9.697, "c": 8.139}, "sites": [["Cs", "4e", 0.25, 0.0017, 0.2464], ["Ni", "2a", 0.25, 0.25, 0.7581], ["Br", "2b", 0.25, 0.75, 0.7262], ["Cl", "4e", 0.25, 0.5014, 0.7855], ["Cl", "4f", 0.0465, 0.25, 0.9524], ["Cl", "4f", 0.0503, 0.25, 0.5631]]}}, "values": {"formation_energy_eV_per_atom": -1.234, "energy_above_hull_meV_per_atom": 89, "band_gap_eV": 0.43, "gap_is_direct": true, "least_direct_gap_eV": 0.43, "density_g_per_cm3": 3.51, "volume_Å3_per_atom": 29.23, "magnetic_order": "antiferromagnetic", "kind_of_order_is_decided_in_this_method": true, "net_moment_μB_per_formula_unit": 0.0, "dimensions_of_bonding": 3, "is_polar": false, "nearest_neighbours_Å": {"Ni–Cl": 2.22, "Br–Cl": 2.38, "Cs–Cl": 3.72}, "neighbours": {"Cs": "12 Cl (8 at 3.72 and 4 at 3.81 Å) [distorted CsCl₁₂ cuboctahedron]", "Ni": "6 Cl (4 at 2.22 and 2 at 2.66 Å) [NiCl₆ octahedron, uneven bonds]", "Br": "2 Cl at 2.38 Å (180° apart)", "Cl1": "1 Br at 2.38 Å, 1 Ni at 2.66 Å (Br–Cl–Ni 180°) and 4 Cs at 3.81 Å", "Cl2": "1 Ni at 2.22 Å and 4 Cs at 3.72 Å"}, "lowest_mixture_of_other_formulas": [{"formula": "CsBrCl2", "space_group": "R-3m", "share_of_atoms": 0.4, "formation_energy_eV_per_atom": -1.282, "structure_is_by_analogy": true}, {"formula": "CsNiCl3", "space_group": "P6_3/mmc", "share_of_atoms": 0.333, "formation_energy_eV_per_atom": -1.611, "structure_is_from": "the Materials Project"}, {"formula": "CsCl4", "space_group": "P2_1/c", "share_of_atoms": 0.167, "formation_energy_eV_per_atom": -1.016, "structure_is_by_analogy": true}, {"formula": "NiCl2", "space_group": "R-3m", "share_of_atoms": 0.1, "formation_energy_eV_per_atom": -1.039, "structure_is_from": "the Materials Project"}], "energy_above_that_mixture_meV_per_atom": 89}, "notes_on_the_results": {"notes": ["DFT reaches this structure both by itself and after a learned potential has taken the relaxation's first steps. No distortion of lower symmetry was looked for, except any that an order of spins or orbitals brings, so the crystal may be unstable against one.", "The crystal's relaxation began in space group Pmmn with 20 atoms in the primitive cell, and ended within 0.03 Å of the higher symmetry of space group I4/mmm.", "Occupations of the d shells' natural orbitals, out of 1 for each spin, with U = 2.4 eV on Ni: Ni, majority 1.00 × 3, 0.99, 0.81 and minority 1.00 × 3, 0.42, 0.12."]}, "run_times": {"relaxation_and_ground_state": ["The learned potential PET-OMat, first guess at the structure, which DFT may not use (20 atoms): 9 s on 4 vCPUs (Intel Xeon).", "r²SCAN+U+rVV10 single point, 10 runs (spin-polarised): from 10 s to 53 s (both of those: 20 atoms, 3×3×3 k-mesh) on 16 vCPUs (Intel Xeon), summing to 4.2 min.", "r²SCAN+U+rVV10 single point (20 atoms, 24 k-points, light settings): 23 s on 4 vCPUs (Intel Xeon).", "r²SCAN+U+rVV10 search for the lowest filling of the orbitals, 2 runs (20 atoms, 4 k-points, spin-polarised, light settings): 2.8 to 2.9 min each on 4 vCPUs (Intel Xeon).", "r²SCAN+U+rVV10 relaxation, 6 runs (20 atoms, spin-polarised): from 16 s (3×3×3 k-mesh, 2 steps) to 1.8 min (36 k-points, 8 steps) on 16 vCPUs (Intel Xeon), summing to 5.2 min.", "r²SCAN+U+rVV10 single point with band energies, 4 runs (20 atoms, 72 k-points, spin-polarised): from 26 s (bands at 5 k-points) to 43 s (bands at 73 k-points) on 16 vCPUs (Intel Xeon), summing to 2.5 min.", "Together these used 3.6 vCPU-hours."]}}